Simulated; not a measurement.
{"formula": "Ba2YbCu4O8", "space_group": "Cmmm", "property": "Bader charges", "method": {"name": "r²SCAN, with Bader's analysis of the density", "program": "our DFT code", "known_error": "In our tests on over 100 crystals, our DFT code's and VASP's mean charges of an element differed by 0.01 e in the median, and by about 0.3 e at most, in perchlorates, where our DFT code's match a calculation with all the electrons."}, "notes": ["Sites are numbered by element in the order of the structure's list, and are given only where an element's atoms differ by 0.05 e or more.", "A Bader charge is not an oxidation state: in a salt it's usually smaller, and in an alloy it also counts how the atoms share the space.", "Our own script averages the atoms' charges, and gives any maximum of the density on a bond between two like atoms of a non-metal or metalloid to those atoms.", "Electrons between the atoms, as in an electride, count as an atom's unless the density has a maximum there.", "The values leave out spin–orbit coupling.", "The remaining notes are on the crystal's structure and ground state.", "r²SCAN binds trivalent Yb too weakly, by about 0.6 eV for each Yb atom beyond its usual error, and divalent YbCl₂ by 0.4, in our tests against measurement. It also puts Yb's filled 4f levels too high, which narrows the gap of a compound of divalent Yb or closes it.", "r²SCAN can give a metal moments that are too large, or that the real one lacks, and can choose the wrong order."], "caution": "The crystal's structure or ground state is in some doubt; see the notes after the results.", "structure": {"cell": {"a": 3.843, "b": 27.066, "c": 3.841}, "sites": [["Ba", "4i", 0, 0.1344, 0], ["Yb", "2a", 0, 0, 0], ["Cu", "4j", 0, 0.2873, 0.5], ["Cu", "4j", 0, 0.4404, 0.5], ["O", "4i", 0, 0.4482, 0], ["O", "4j", 0, 0.0515, 0.5], ["O", "4j", 0, 0.2182, 0.5], ["O", "4j", 0, 0.3545, 0.5]], "relaxed_in": "r²SCAN", "starting_structure": "a calculated one from the Materials Project"}, "values": {"mean_charges_e": {"Ba": 1.57, "Yb": 2.13, "Cu": 1.11, "O": -1.21}, "charges_of_unlike_sites_e": {"O1": -1.26, "O2": -1.26, "O3": -1.08, "O4": -1.25}, "mean_basin_volumes_Å3": {"Ba": 22.1, "Yb": 11.8, "Cu": 11.1, "O": 12.4}}, "ground_state": {"method": "r²SCAN", "program": "our DFT code", "energy_above_hull_meV_per_atom": 0, "magnetic_order": "antiferromagnetic"}, "notes_on_the_results": {"notes": ["The remaining notes are on the crystal's structure and ground state.", "With an open 4f shell on Yb, the crystal may really have a gap: in our tests r²SCAN left none in NaYbS₂, to which HSE06 gave 2.2 eV."]}, "run_times": {"this_property": ["Our DFT code, r²SCAN single point with Bader charges (30 atoms, 242 k-points, spin-polarised): 6.6 min on 16 vCPUs (AMD EPYC)."]}}